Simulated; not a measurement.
{"formula": "Sr2CoOsO6", "space_group": "I4/m", "property": "phonon-limited electrical resistivity", "method": {"name": "Harmonic phonons and their coupling to each spin's electrons by linear response in PBEsol, without spin–orbit coupling, and then the Boltzmann equation with the spins held in the ground state's order, whose result our own script scales to the converged plasma energies", "program": "dft", "known_error": "It leaves out magnons and disorder of the spins, and in our tests it gave 0.24 to 0.79 times the measured resistivities of seven magnets that are ordered at 300 K, and Fe's current a polarisation of 21%, against 77% measured in a film (arXiv:2412.20531)."}, "notes": ["The mesh of phonons stands for a supercell 11 Å wide.", "Magnons and disorder of the spins are left out. They add to the resistivity and mix the two spins' currents, the more so the nearer the ordering temperature is, which isn't calculated here. Spin–orbit coupling, which mixes the spins, is left out too, and may matter with Os.", "A magnet's phonons are interpolated plainly, with no correction from the mesh for the Fermi surface, which can put λ a fifth or more off.", "These numbers are for spins that are held in order, which can itself make directions differ. If the real crystal orders only below 300 K, or not at all, then at 300 K its current isn't polarised, and any disordered moments may scatter more than the phonons do.", "It's in PBEsol since we don't run r²SCAN's linear response on magnets.", "The remaining notes are on the crystal's structure and ground state.", "Without a U, r²SCAN can turn an insulating oxide or halide with moments into a metal.", "The magnetic orders were compared without spin–orbit coupling, which is strong on Os, and can change which is lowest.", "r²SCAN can give a metal moments that are too large, or that the real one lacks, and can choose the wrong order."], "caution": "Some of these results are doubtful; see the notes after them.", "structure": {"cell": {"a": 5.483, "c": 8.049}, "sites": [["Sr", "4d", 0, 0.5, 0.25], ["Co", "2a", 0, 0, 0], ["Os", "2b", 0, 0, 0.5], ["O", "4e", 0, 0, 0.2592], ["O", "8h", 0.2229, 0.2825, 0]], "relaxed_in": "r²SCAN", "starting_structure": "a calculated one from the Materials Project"}, "values": {"resistivity_300K_microohm_cm": 80, "principal_resistivity_300K_microohm_cm": [41, 140, 160], "current_weighted_mean_free_path_300K_nm": 2.9, "size_of_the_currents_spin_polarisation_percent": 0, "carriers_by_spin": {"each": {"plasma_energy_eV": 1.6, "states_at_fermi_level_per_eV_per_atom": 0.24, "electron_phonon_coupling_lambda": 0.33, "transport_electron_phonon_coupling": 0.43}}}, "measured": ["The measured Néel temperature is 108 K, from the heat capacity (quoted by Yan et al., arXiv:1312.0767, 2013)."], "ground_state": {"method": "r²SCAN", "program": "dft", "energy_above_hull_meV_per_atom": 0, "magnetic_order": "antiferromagnetic"}, "notes_on_the_results": {"notes": ["The ground state is a semimetal, whose bands overlap by under 0.5 eV, so the values depend strongly on where the functional puts the bands' edges. Two such crystals that we compared with measurements got only about a third of their measured resistivities.", "The values aren't for the structure given, but for the one to which it relaxes again in PBEsol, where its volume is 2.2% smaller. The moments within its atoms' spheres are 18% below the ground state's.", "The resistivity that is given without an axis is the inverse of the conductivity's mean over directions, any mean free path is a mean too, and each plasma energy a root mean square. The mean free path is so short that a real crystal's resistivity would begin to saturate.", "The two spins conduct alike along every direction, so the current isn't polarised.", "Any mean free path isn't scaled to the converged plasma energies, and its convergence wasn't checked. With an eighth of the points on the mesh for the Fermi surface, the resistivity differs by up to 7%. For any spin that carries much of the current, the full mesh's density of states is within 3% of the converged one. The phonons' own mesh wasn't refined. At q = (0.25, 0.25, 0.5), q = (0.25, −0.25, 0) and q = (0.25, −0.25, 1) in the reciprocal axes of the cell that is given, where a distortion would double the magnetic cell, the phonons are merely interpolated, so an instability there could be missed.", "The remaining notes are on the crystal's structure and ground state.", "The pattern of the opposed spins is in doubt, since the order that was lowest in rougher runs seems to lack a change of structure by which the ground state gained.", "In its magnetic order, a distortion strains the crystal by up to 2.5% and shifts atoms by up to 0.03 Å, which is averaged out in the structure that is given."]}, "run_times": {"this_property": ["PBEsol single point (20 atoms, 36 k-points, spin-polarised): 10 s on 4 vCPUs (Intel Xeon).", "PBEsol single point (20 atoms, 405 k-points, spin-polarised): 14 s on 16 vCPUs (AMD EPYC).", "PBEsol relaxation (20 atoms, 150 k-points, spin-polarised, 6 steps): 25 s on 16 vCPUs (Intel Xeon).", "PBEsol DFPT electron–phonon coupling with its ground state and Boltzmann resistivity (20 atoms, 216 k-points, 8-point q-mesh, 4,096-point fine k- and q-mesh, spin-polarised): 3.7 h on 60 vCPUs (Intel Xeon).", "Together these used 223 vCPU-hours."]}}